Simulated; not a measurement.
{"formula": "MgSn5", "space_group": "C2/m", "property": "Mössbauer parameters", "of": {"nucleus": "119Sn"}, "method": {"name": "r²SCAN", "program": "dft", "known_error": "In our tests its isomer shifts missed 27 measured ones by 0.12 mm/s on average, and its splittings were typically a quarter off, and too large for tin(II)."}, "notes": ["The parameters are for atoms at rest. Velocities are for the γ ray of 23.87 keV. The splitting has the sign of eQVzz, for the excited level's tabulated quadrupole moment Q of −132 mb (Stone, IAEA, INDC(NDS)-0833, 2021). A site's number counts its element's sites in the structure's order.", "The isomer shift is against CaSnO₃ or SnO₂, from the density at the nucleus by a straight line that is fitted to the measured shifts of 27 sites. How well it ranks similar crystals hasn't been tested.", "Spin–orbit coupling is left out, which can move the gradients at and beside Sn. In our tests it moved some heavy elements' by next to nothing, and Bi's in Bi₂Se₃ by over half.", "The remaining notes are on the crystal's structure and ground state.", "r²SCAN puts grey tin, the reference for Sn, about 0.1 eV per atom too far below white tin, the metal (against the real difference in Mehl et al., arXiv:2010.07168). So a metal's formation energy can be about 0.1 eV too high for each Sn atom, as our fit to measured intermetallics also finds, with a wide scatter. That changes its energy above the hull only where elemental Sn is a competing phase."], "caution": "The crystal's structure or ground state is in some doubt; see the notes after the results.", "values": {"sites": {"Sn1": {"isomer_shift_mm_per_s": 2.85, "quadrupole_splitting_mm_per_s": -0.25, "Vzz_1e21_V_per_m2": 3.0, "asymmetry": 0.35, "Vzz_axis": "along b (towards a neighbouring Sn)"}, "Sn2": {"isomer_shift_mm_per_s": 2.88, "quadrupole_splitting_mm_per_s": 0.49, "Vzz_1e21_V_per_m2": -5.6, "asymmetry": 0.55, "Vzz_axis": "at 34° to its shortest bond (to Mg)"}, "Sn3": {"isomer_shift_mm_per_s": 2.8, "quadrupole_splitting_mm_per_s": 0.49, "Vzz_1e21_V_per_m2": -5.88, "asymmetry": 0.28, "Vzz_axis": "at 33° to its shortest bond (to Mg)"}}, "mean_isomer_shift_mm_per_s": 2.84}, "structure": {"cell": {"a": 13.412, "b": 3.461, "c": 6.996, "beta": 105.75}, "sites": [["Mg", "2a", 0, 0, 0], ["Sn", "2c", 0, 0, 0.5], ["Sn", "4i", 0.3337, 0, 0.6747], ["Sn", "4i", 0.34, 0, 0.1584]], "relaxed_in": "r²SCAN", "starting_structure": "a calculated one from the Alexandria database"}, "ground_state": {"method": "r²SCAN", "program": "dft", "energy_above_hull_meV_per_atom": 218, "magnetic_order": "none"}, "notes_on_the_results": {"notes": ["At Sn1, a coarser mesh of k-points changes the quadrupole splitting by 0.03 mm/s.", "At Sn3, a coarser mesh of k-points changes the quadrupole splitting by 0.03 mm/s.", "By Löwdin's projections, Sn1's valence shell holds 1.68 s and 2.40 p electrons, of which the p orbital along the axis of Vzz holds 0.75 electrons, and the two across it 0.83 each on average; Sn2's valence shell holds 1.74 s and 2.46 p electrons, of which the p orbital along the axis of Vzz holds 0.92 electrons, and the two across it 0.77 each on average; Sn3's valence shell holds 1.70 s and 2.53 p electrons, of which the p orbital along the axis of Vzz holds 0.96 electrons, and the two across it 0.79 each on average. These counts move charge from anions to cations, so they compare only between sites with like neighbours, and to about 0.03 electron. In our tests an imbalance of under 0.2 electron followed the gradient poorly. In a few test crystals an s electron was worth about +3.6 mm/s of shift, and a p electron −0.4.", "The remaining notes are on the crystal's structure and ground state.", "Started from a learned potential's guess instead, DFT relaxes the crystal into another form, with space group C2/m and 26.77 Å³ per atom, which is 31 meV per atom lower, and which the energy above the hull doesn't count.", "Another structure of this formula, one built by analogy with a form of BaSn₅, in space group P6/mmm, lies 14 meV per atom below the crystal."]}, "run_times": {"this_property": ["r²SCAN single point with electric field gradients, 2 runs (6 atoms): 13 s (1,323 k-points) and 20 s (2,700 k-points) on 16 vCPUs (AMD EPYC).", "r²SCAN single point (6 atoms, 588 k-points): 24 s on 4 vCPUs (AMD EPYC).", "Together these used 10 vCPU-minutes."]}}